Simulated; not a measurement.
{"formula": "Li2Pt2Zn3Al", "space_group": "P-4m2", "property": "electric field gradients and quadrupole couplings", "method": {"name": "r²SCAN", "program": "dft", "known_error": "In our tests on 74 crystals, 83 quadrupole couplings of various elements lay typically 10% from the measured ones, and within 25% four times in five, though small ones can be far off."}, "notes": ["Spin–orbit coupling is left out, which can move the gradients at and beside Pt. In our tests it moved some heavy elements' by next to nothing, and Bi's in Bi₂Se₃ by over half."], "caution": "Some of these results are doubtful; see the notes after them.", "values": {"sites": null}, "structure": {"cell": {"a": 4.26, "c": 6.073}, "sites": [["Li", "2g", 0, 0.5, 0.2393], ["Pt", "2g", 0, 0.5, 0.7413], ["Zn", "1a", 0, 0, 0], ["Zn", "1b", 0.5, 0.5, 0], ["Zn", "1c", 0.5, 0.5, 0.5], ["Al", "1d", 0, 0, 0.5]], "relaxed_in": "r²SCAN", "starting_structure": "a calculated one from the Open Quantum Materials Database"}, "ground_state": {"method": "r²SCAN", "program": "dft", "energy_above_hull_meV_per_atom": 0, "magnetic_order": "none"}, "notes_on_the_results": {"notes": ["The gradients are for atoms at rest. Vzz is the tensor's principal value of largest size, in 10²¹ V/m², and η its asymmetry. A site's number counts its element's sites in the structure's order. None is given as a value, since a gradient at Pt didn't settle.", "The gradient at Pt didn't settle, since its Vzz of about +1.85 changes by 0.63 on a coarser mesh of k-points.", "Vzz at other sites: Li −0.02, Zn1 −0.57, Zn2 −0.13, Zn3 +0.66, Al +0.10.", "At another element's site that isn't called unsure, a coarser mesh of k-points may change the gradient by up to a quarter, or by 0.04 × 10²¹ V/m² where it is small."]}, "run_times": {"this_property": ["r²SCAN single point with electric field gradients (8 atoms, 3,528 k-points, 800 eV cutoff): 50 s on 16 vCPUs (Intel Xeon).", "r²SCAN single point with electric field gradients (8 atoms, 1,694 k-points, 800 eV cutoff): 1.8 min on 4 vCPUs (Intel Xeon).", "Together these used 21 vCPU-minutes."]}}